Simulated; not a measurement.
{"formula": "Gd2Sc2BI5", "space_group": "C2/m", "property": "magnetic ground state among collinear orders", "method": {"name": "r²SCAN+rVV10", "program": "dft", "known_error": "On compounds whose moments are Gd's in our tests, it told rightly whether a magnet has a net moment or is an antiferromagnet in 74 of 88, and gave a net moment to 14 of the 68 antiferromagnets. Its competing phases and elements may have used any of our builds. Put on one zero, their energies agreed within 0.13 meV per atom in nine of ten, but about one magnetic run in fifty ended in another state."}, "notes": ["The moments are spins alone, and a site's is that within a sphere whose radius is about 0.4 of its atom's shortest bond.", "The values with spin–orbit coupling rest on a further run, with no atom moved and the spins started along c. All the others leave it out."], "caution": "Some of these results are doubtful; see the notes after them.", "structure": {"cell": {"a": 18.728, "b": 3.982, "c": 8.542, "beta": 103.11}, "sites": [["Gd", "4i", 0.5005, 0, 0.2006], ["Sc", "4i", 0.1282, 0, 0.064], ["B", "2a", 0, 0, 0], ["I", "2c", 0, 0, 0.5], ["I", "4i", 0.3298, 0, 0.1596], ["I", "4i", 0.3297, 0, 0.6739]], "relaxed_in": "r²SCAN+rVV10", "starting_structure": "a calculated one from the Open Quantum Materials Database"}, "values": {"magnetic_order": "antiferromagnetic", "kind_of_order_is_decided_in_this_method": true, "net_moment_μB_per_formula_unit": 0.0, "site_moments_μB": {"Gd": [7.07, -7.07], "Sc": [0.24, -0.24, 0.0], "B": [0.2, -0.2, 0.0]}, "with_spin_orbit": {"sizes_of_spin_moments_μB": {"Gd": 7.05, "Sc": {"from": 0.0, "to": 0.24}, "B": {"from": 0.0, "to": 0.2}}}, "without_it_on_the_same_k_points": {"sizes_of_spin_moments_μB": {"Gd": 7.07, "Sc": {"from": 0.0, "to": 0.24}, "B": {"from": 0.0, "to": 0.2}}}, "list_of_orders": [{"order": "the ground state's order (spins opposed in none of the Gd–Gd pairs at 3.42 Å, half at 3.99 Å, none at 5.12 Å, half at 6.49 Å and 1/4 at 9.46 Å)", "energy_meV_per_magnetic_atom": -8.9}, {"order": "spins opposed in none of the Gd–Gd pairs at 3.42 Å, none at 3.99 Å, all at 5.12 Å, all at 6.49 Å and none at 9.46 Å", "energy_meV_per_magnetic_atom": -2.1}, {"order": "spins opposed in none of the Gd–Gd pairs at 3.42 Å, none at 3.99 Å, all at 5.12 Å, all at 6.49 Å and all at 9.46 Å", "energy_meV_per_magnetic_atom": -1.8}, {"order": "parallel spins", "energy_meV_per_magnetic_atom": 0}]}, "ground_state": {"method": "r²SCAN+rVV10", "program": "dft", "energy_above_hull_meV_per_atom": 37}, "notes_on_the_results": {"notes": ["By their coarse meshes of k-points, the list's energies can be several meV off.", "Spins are parallel out to 3.42 Å, and opposed in half of the Gd–Gd pairs at 3.98 Å and in none at 5.12 Å. The spins form (110) layers 3.9 Å apart, two up and two down. The pairs that I bridges at over 140° are Gd–I–Gd at 6.49 Å (180°), half opposed.", "This is the lowest state found from 18 collinear starts. The list's distances and energies, per Gd, are from rougher runs with fewer k-points, on the structure relaxed from parallel spins. With the two compared states relaxed and with the full k-points, this state lies 18.2 meV per Gd below parallel spins. The list leaves out further states, from +2.1 up.", "In its magnetic order, a distortion shifts atoms by up to 0.03 Å, which is averaged out in the structure that is given.", "The ground state's band edges weren't searched for again with spin–orbit coupling, so its gap with that may be too wide.", "In r²SCAN+rVV10, a gap as narrow as this crystal's is often half the real one, or less."]}}